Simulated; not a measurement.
{"formula": "La3AgO6", "space_group": "P2/m", "property": "point defect", "of": {"defect": "interstitial O"}, "method": {"name": "HSE06 supercell at one k-point, with the atoms held where r²SCAN left them after a search in PBEsol, and corrected for its size", "program": "VASP 6.6.1, with our DFT code for the band gap and the permittivities, and pydefect 0.10.1 for the correction"}, "notes": ["Charges from +2 to −2 were calculated, in a supercell of 60 atoms whose images lie 10.5 Å apart. There, at one mean-value k-point, away from Γ, VASP relaxed 20 defect structures with PBEsol, and then, with r²SCAN, the best at each charge that the defect held. A relaxation stops, often at its first step in the second functional, once it is predicted to gain under 4 meV more in the first or 8 meV in the second, and that gain is counted. One that runs out of steps may have up to 50 meV left. The size correction (after Kumagai and Oba) uses a static permittivity of 15 to 22 by axis.", "Only its likeliest places were calculated, so a lower one may have been missed. Only the nearest neighbours are listed, so longer bonds may be left out.", "The remaining notes are on the crystal's structure and ground state.", "In our tests on oxides and fluorides of Cu or Ag that is beyond divalent, the gap in r²SCAN was typically 45 to 65% narrower than HSE06's, which may itself be too wide."], "caution": "Some of these results are doubtful; see the notes after them.", "values": {"host_band_gap_eV": 2.47, "stable_charges": [2, 0, -2], "further_charges_may_be_stable": true, "transition_levels": [{"charges": "+2/0", "above_valence_band_eV": 0.95, "below_conduction_band_eV": 1.52}, {"charges": "0/-2", "above_valence_band_eV": 1.95, "below_conduction_band_eV": 0.51}]}, "structure": {"cell": {"a": 3.979, "b": 5.754, "c": 6.978, "beta": 104.16}, "sites": [["Ag", "1a", 0, 0, 0], ["La", "1c", 0, 0, 0.5], ["La", "2n", 0.3854, 0.5, 0.2258], ["O", "2l", 0.5, 0.2538, 0.5], ["O", "4o", 0.1375, 0.2487, 0.8332]], "relaxed_in": "r²SCAN", "starting_structure": "a calculated one, made by putting other elements into a structure from the Materials Project or the Crystallography Open Database and relaxing it with the learned potential PET-OMat"}, "ground_state": {"method": "r²SCAN", "program": "our DFT code", "energy_above_hull_meV_per_atom": 0, "magnetic_order": "none"}, "notes_on_the_results": {"notes": ["VASP then ran HSE06 on five of the defect's structures and on the perfect cell, with the atoms held. Those are the states that were stable in r²SCAN or might become so, and the hybrid hasn't tested any other charge. The valence-band top is the perfect cell's highest level, moved by r²SCAN's step from its k-point to the true top, and the gap of 2.5 eV is HSE06's by our DFT code.", "As the Fermi level rises through the gap, the defect's charge goes from +2 to 0, then −2. (+2/0) lies 0.95 eV above the valence-band top and 1.52 eV below the conduction-band bottom. It takes more than one electron at once, but there the charge +1 lies 0.07 eV higher, so near that a negative U isn't shown. (0/−2) lies 1.95 eV above the valence-band top and 0.51 eV below the conduction-band bottom. It takes more than one electron at once, but there the charge −1 lies 0.02 eV higher, so near that a negative U isn't shown.", "Counting from the valence-band top, the study from r²SCAN's energies, in the same gap, has (+2/+1) at 0.80 eV; (+1/0) at 1.05 eV; (0/−1) at 1.59 eV; (−1/−2) at 1.93 eV.", "At a charge of −2, it has 6 La at 2.56 to 2.73 Å and 8 O at 2.64 to 2.75 Å. At a charge of 0, it has 1 O at 1.48 Å. At a charge of +2, it has 2 O at 1.47 Å.", "At a charge of +2, HSE06 leaves a force of 1.2 eV/Å, net of any in the perfect cell, on an atom, so that state might gain up to some tenths of an eV by relaxing.", "HSE06 often makes so wide a gap too narrow, by a few tenths of an eV or, in the widest, by over 2 eV, so levels may lie further from one edge or both than is given, and one just inside the true gap may be missed.", "The remaining notes are on the crystal's structure and ground state.", "The crystal's relaxation began in space group P-1 with 10 atoms in the primitive cell, and ended within 0.03 Å of the higher symmetry of space group P2/m."], "on_the_method": {"known_error": "This sort of defect wasn't checked systematically, but donors' levels deeper than 0.1 eV were 0.3 eV from measured ones on average, and anion vacancies' 0.5 eV."}}, "run_times": {"this_property": ["Our DFT code, r²SCAN single point (10 atoms, 60 k-points): 18 s on 4 vCPUs (Intel Xeon).", "Our DFT code, r²SCAN single point (10 atoms, 256 k-points): 6 s on 16 vCPUs (AMD EPYC).", "Our DFT code, HSE06 single point with band energies (10 atoms, 108 k-points, bands at 4 k-points): 3.4 min on 16 vCPUs (Intel Xeon).", "Our DFT code, r²SCAN single point with band energies (10 atoms, 128 k-points, bands at 4 k-points): 22 s on 4 vCPUs (Intel Xeon).", "Our DFT code, r²SCAN DFPT Γ-point phonons, permittivity and Born charges with their ground state (10 atoms, 90 k-points, further k-points of its own for the field's response): 38 s on 16 vCPUs (AMD EPYC).", "pydefect, finite-size charge corrections, 21 runs: 2 to 3 s each on 4 vCPUs, summing to 56 s.", "Its runs, timed or not, include those on the perfect crystal, and the semilocal search for the defect's structures."]}}